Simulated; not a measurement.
{"formula": "Bi4Ge3O12", "space_group": "I-43d", "property": "the band gap in LAK, TASK, mTASK or HLE17, semilocal stand-ins for a hybrid", "method": {"name": "a meta-GGA made for gaps, starting from the crystal as relaxed in r²SCAN", "program": "VASP 6.6.1", "settings": {"functional": "TASK"}, "run_in": "TASK", "in_general": "Each meta-GGA is self-consistent on the ground state's structure and magnetic order, without spin–orbit coupling. Against measured gaps, our mean signed errors for s–p semiconductors and for insulators over 4.5 eV were: TASK +0.1 and −0.5 eV, mTASK +0.4 and +0.5, LAK −0.2 and −2.4, HLE17 −0.3 and −1.7, and r²SCAN −0.6 and −2.5. All were low for oxides with empty d shells, and TASK averaged −0.7 in oxides and fluorides. VASP gives the levels, and our own scripts find the band edges. Any check in GPAW calls Libxc through a wrapper of our own for LAK and HLE17, and makes some of its PAW files afresh.", "caveats": ["With Tl, Pb or Bi, TASK's gaps lay 0.9 eV over the measured ones on average in our 15 tests, partly for want of spin–orbit coupling."]}, "notes": ["With Tl, Pb or Bi, TASK's gaps lay 0.9 eV over the measured ones on average in our 15 tests, partly for want of spin–orbit coupling."], "structure": {"cell": {"a": 10.543}, "sites": [["Bi", "16c", 0.0865, 0.0865, 0.0865], ["Ge", "12a", 0.375, 0, 0.25], ["O", "48e", 0.0383, 0.1238, 0.6804]], "relaxed_in": "r²SCAN", "starting_structure": "a measured one from the Crystallography Open Database"}, "values": {"band_gap_in_TASK_in_eV": 5.18, "excess_of_the_least_direct_gap_over_the_band_gap_in_TASK_in_eV": 0.04}, "notes_on_the_results": {"notes": ["Band gap in TASK, by VASP, on the structure that r²SCAN gave: 5.18 eV, indirect, from H to a point near k = (0.73, 0.07, 0). At their nearest, the two edges' k-points lie 0.16 Å⁻¹ apart. The least direct gap is 5.22 eV, at a point near k = (0.8, 0, 0). Here k is in the reciprocal axes of the conventional cell.", "Band gap in r²SCAN itself, by our DFT code in the ground state: 4.18 eV, indirect, from H to a point near k = (0.73, 0.07, 0)."]}, "run_times": {"this_calculation": ["VASP, TASK ground state and band-edge search (38 atoms, 3×3×3 k-mesh): 40 min on 16 vCPUs (AMD EPYC)."]}}